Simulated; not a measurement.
{"formula": "La2GaGe6", "space_group": "C2/m", "property": "relaxed structure and formation energy", "method": {"name": "r²SCAN", "program": "dft", "known_error": "On alloys and other crystals with few anions or none in our tests, it missed measured formation enthalpies by 0.05 eV per atom and volumes by 1.5% on average. Its competing phases and elements may have used any of our builds. Put on one zero, their energies agreed within 0.13 meV per atom in nine of ten, but about one magnetic run in fifty ended in another state."}, "notes": ["A learned potential took the relaxation's first steps, and DFT finished it. No distortion of lower symmetry was looked for, except any that an order of spins or orbitals brings, so the crystal may be unstable against one.", "The hull is built from a list of measured and predicted phases of these elements, in the same method. Most of those were relaxed by a learned potential and then loosely by DFT, which in a few left the potential's cell as it was.", "The states at the Fermi level are averaged over about 0.1 eV.", "A label such as Ge1 counts that element's sites, in the structure's order.", "The formation energy is relative to double hcp La, α-Ga and diamond Ge.", "Our list of phases has no other structure of this formula, so none was compared."], "values": {"formation_energy_eV_per_atom": -0.509, "energy_above_hull_meV_per_atom": 32, "cohesive_energy_eV_per_atom": 4.28, "band_gap_eV": 0.0, "states_at_fermi_level_per_eV_per_atom": 0.27, "unenhanced_sommerfeld_coefficient_mJ_per_K2_per_mol_of_atoms": 0.64, "density_g_per_cm3": 6.52, "volume_Å3_per_atom": 22.17, "magnetic_order": "none", "dimensions_of_bonding": 3, "is_polar": false, "nearest_neighbours_Å": {"Ge–Ge": 2.47, "Ga–Ge": 2.57, "La–Ge": 3.17}, "neighbours": {"La": "10 Ge at 3.17 to 3.45 Å and 2 Ga at 3.38 and 3.41 Å", "Ga": "5 Ge (1 at 2.57, 2 at 2.59 and 2 at 2.74 Å) and 4 La (2 at 3.38 and 2 at 3.41 Å)", "Ge1, Ge4 and Ge5": "3 Ge at 2.47 to 2.58 Å, 1 Ga at 2.59 to 2.74 Å and 2 La at 3.17 to 3.30 Å", "Ge2": "2 Ge at 2.55 and 2.58 Å, 1 Ga at 2.57 Å and 6 La (2 at 3.22, 2 at 3.29 and 2 at 3.30 Å)", "Ge3": "2 Ge at 2.58 and 2.59 Å (103° apart) and 6 La (2 at 3.18, 2 at 3.21 and 2 at 3.45 Å)"}, "lowest_mixture_of_other_formulas": [{"formula": "Ge", "share_of_atoms": 0.352}, {"formula": "LaGaGe", "space_group": "P3m1", "share_of_atoms": 0.333, "formation_energy_eV_per_atom": -0.86, "structure_is_from": "Alexandria"}, {"formula": "La6Ge11", "space_group": "P2_1/c", "share_of_atoms": 0.315, "formation_energy_eV_per_atom": -0.808, "structure_is_from": "the Materials Project"}], "energy_above_that_mixture_meV_per_atom": 32}, "structure": {"cell": {"a": 8.33, "b": 8.987, "c": 10.87, "beta": 101.28}, "sites": [["La", "8j", 0.0851, 0.2481, 0.3346], ["Ga", "4i", 0.1996, 0, 0.8032], ["Ge", "4i", 0.0697, 0, 0.1114], ["Ge", "4i", 0.1467, 0, 0.5625], ["Ge", "4i", 0.3618, 0, 0.4207], ["Ge", "4i", 0.4878, 0, 0.1118], ["Ge", "8j", 0.221, 0.2882, 0.888]], "relaxed_in": "r²SCAN", "before_relaxation": {"source": "a guess, made by putting other elements into a known structure and scaling its cell", "space_group": "C2/m", "cell": {"a": 8.568, "b": 8.769, "c": 10.841, "beta": 101.61}, "sites": [["La", "8j", 0.0849, 0.2487, 0.3364], ["Ga", "4i", 0.1996, 0, 0.8014], ["Ge", "4i", 0.0673, 0, 0.1161], ["Ge", "4i", 0.1472, 0, 0.5622], ["Ge", "4i", 0.3614, 0, 0.4155], ["Ge", "4i", 0.4918, 0, 0.1164], ["Ge", "8j", 0.2204, 0.2854, 0.8839]]}}, "notes_on_the_results": {"notes": ["No moments survive from a start with parallel spins.", "Its electrons could fill whole bands, but these overlap the next by at least 0.82 eV."]}, "run_times": {"relaxation_and_ground_state": ["The learned potential PET-MAD, first guess at the structure, which DFT may not use (18 atoms): 22 s on 4 vCPUs (AMD EPYC).", "r²SCAN single point (18 atoms, 30 k-points, spin-polarised): 42 s on 4 vCPUs (Intel Xeon).", "r²SCAN single point, 3 runs (18 atoms): from 15 s (96 k-points, light settings) to 36 s (240 k-points) on 16 vCPUs (Intel Xeon), summing to 77 s.", "r²SCAN relaxation, 2 runs (18 atoms): 67 s (240 k-points, 5 steps) and 72 s (108 k-points, 6 steps) on 16 vCPUs (Intel Xeon).", "r²SCAN single point with band energies (18 atoms, 120 k-points, bands at 202 k-points): 70 s on 16 vCPUs (Intel Xeon).", "Together these used 81 vCPU-minutes."]}}